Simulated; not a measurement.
{"property": "binding of a point defect to a dislocation", "host": "GaSb", "host_structure": "zinc-blende", "dislocation": "90° Shockley partial", "burgers_vector": "1/6⟨112⟩, 2.50 Å long", "line": "⟨110⟩", "glide_plane": "{111}", "core": "Ga core", "form": "glide set, with the double-period reconstruction", "defect": "C in place of Sb", "series": ["Substitutes for Sb, and its vacancy, at the 90° Shockley partial (Ga core; double period) in GaSb, by defect", "C in place of Sb at the dislocations of GaSb, by dislocation"], "definition": "The defect's energy in the perfect crystal less that at its best place found at the core, each over the same cell without it, so that a positive value means attraction. The defect is defined by the atoms added and removed, and may take any shape. The main value has the Fermi level at the middle of each method's own gap, and on each side the charge that HSE06 makes stable there, among those found. The cores' own bands keep their filling.", "cell": "A periodic cell of 576 atoms, 17.3 Å long along the line, has two straight dislocations of opposite sign, joined by a ribbon of intrinsic stacking fault. Each lies 21 Å from the nearest other, and the cell was strained to cancel its mean stress, except along the line. The two cores are chemically unlike, and can carry opposite charges, which shifts each one's electrostatic potential. One dislocation takes the defect.", "method": "Plane-wave PAW DFT in our DFT code, at 0 K, with no vibrations or spin–orbit coupling. Every run has a cutoff of 330 eV (the middle of its fade, and below the program's default for many elements), with our DFT code's larger frozen core for Sb, and Gaussian smearing of 0.01 eV. r²SCAN relaxed the structures, at its own lattice. The values in HSE06 and a dielectric-dependent r²SCAN hybrid (6.4% exact exchange, which is 1/ε∞ in r²SCAN) are single points on those. Each supercell's energy follows our DFT code's search for lower electronic states, magnetic ones included. The reference is a perfect supercell of 576 atoms with the same length along the line. Forces are under 0.02 eV/Å, at the k-point (¼, ¼, ¼). Charged cells have Kumagai and Oba's correction, with r²SCAN's static permittivity (a mean of 16.8), and the two cells are aligned by the potential at the atoms farthest from the cores. A charge counts only where our own test finds its carriers bound to the defect, and not spread through the cell or along a core. A carrier that only a hybrid's own relaxation would trap is missed.", "search": "At the core the learned potential PET-MAD made 64 relaxations, from unlike sites and from random leaps. At each charge of the main search another learned potential relaxed 44 starts. DFT relaxed 18 structures: the lowest of those and some sites picked for their strain or bonding, and at other charges its own lowest and some with a bond opened. The perfect crystal was searched likewise, with 3 in DFT.", "known_errors": "This kind of calculation missed its small check against measurements. In Si, r²SCAN binds neutral O 44% and neutral B 90% more strongly than measured, and neutral Au 53% more weakly, though measurements average over sites. A weaker check of sites, mostly against images of nitride alloys, passed with 9 of 10: in eight cases in GaN, AlN and diamond (four from one experiment) r²SCAN puts the solute on the observed side of the core, as its size alone would, and in GaN it picks the dislocation that gathers more Al, but not the one that gathers more Mg. Binding energies in other hosts, and the charge levels, are unchecked. In 15 repeats, a cell with 1.8 times the atoms changed r²SCAN's binding by 0.025 eV (3%) on average, and by up to 0.08 eV (20%) for a charged dopant in GaAs. In 5, a longer line changed it by 0.016 eV (1%) on average. In 29 random cases, two searches from different seeds, one twice as wide and neither with exchanges of atoms, gave main values within 0.05 eV in 25. For a vacancy and an interstitial in SiC they differed by 0.6 and 0.7 eV (19 and 66%). In 6 cases the energy at some charge differed by over 0.1 eV, so the other charges and the levels are less sure. On 67 bindings in 14 semiconductors, r²SCAN in VASP differed by 0.024 eV (2%) on average, and at most by 0.18 eV (43%), for Cu in InP. That leaves out five in which VASP ended in another spin state, and those in which it gave no value. In 58 tests of r²SCAN, PBEsol and RPBE on small cells, these settings gave forces within 0.5% of those at 600 eV with the default cores.", "doubts": ["A charged defect's binding here includes the electrostatic potential of a charged line, which depends on the distance to the other core, and in a real crystal on its screening.", "Some of these results are doubtful; see the notes after them."], "charge": {"at_the_core": -1, "in_the_perfect_crystal": -1}, "binding_energy_eV": {"r²SCAN": 0.2, "HSE06": 0.21, "dielectric-dependent r²SCAN hybrid": 0.21}, "agreement": "All find attraction. They span 0.01 eV, or 5% of their mean size.", "by_charge": {"+3": {"r²SCAN at the core": "leaves holes in a band", "r²SCAN in the perfect crystal": "not calculated"}, "+1": {"r²SCAN at the core": "4 Ga at 1.98–2.07 Å, 0.0 μB", "r²SCAN in the perfect crystal": "leaves holes in a band"}, "0": {"r²SCAN at the core": "leaves holes in a band", "r²SCAN in the perfect crystal": "leaves holes in a band"}, "−1": {"r²SCAN at the core": "4 Ga at 2.02–2.06 Å, 0.0 μB", "r²SCAN in the perfect crystal": "4 Ga at 2.07 Å, 0.0 μB", "binding_eV": {"r²SCAN": 0.2, "HSE06": 0.21}}}, "charge_levels": {"about": "Transitions between the charges that count, in eV above the perfect crystal's valence edge, so with no shallow, hydrogen-like ones. HSE06 has only the charges that r²SCAN makes stable in or near its gap, at the core or in the crystal. The core's are given only within the window in which the clean core stays neutral, as judged by the clean array's bands and by opening a bond to trap two carriers.", "r²SCAN": {"crystal's_gap": 0.42, "in_the_perfect_crystal": "none found", "window": [0.07, 0.37], "at_the_core": {"+1/−1": 0.13}, "binding_eV_with_the_Fermi_level_at_the_window's_ends": [0.32, 0.2]}, "HSE06": {"crystal's_gap": 0.78, "in_the_perfect_crystal": "none found", "window": [0.1, 0.68], "at_the_core": {"+1/−1": 0.35}, "binding_eV_with_the_Fermi_level_at_the_window's_ends": [0.71, 0.21]}}, "by_place": {"about": "r²SCAN's binding at each unlike place that it relaxed, with the charge −1 there and in the perfect crystal. It leaves out 1 where the defect didn't hold that charge or the other dislocation changed, which may be lower.", "columns": ["x from the core's middle (Å)", "y", "the clean site's volume (% over the crystal's)", "nearest atoms", "binding (eV)"], "rows": [[3.6, 2.9, -3.3, "4 Ga at 2.02–2.06 Å", 0.2], [-3.6, 2.9, -2.3, "4 Ga at 2.03–2.07 Å", 0.19], [12.4, 9.9, 0.2, "4 Ga at 2.07 Å", -0.01, "between the dislocations"], [-0.2, 2.9, -1.4, "4 Ga at 2.04–2.09 Å", -0.06], [0.9, -0.6, 2.6, "4 Ga at 2.04–2.12 Å", -0.43], [-2.6, -4.2, 6.9, "4 Ga at 2.09–2.16 Å", -1.07]]}, "structures_in_r²SCAN": {"about": "Of the main states. Atoms are given in Å from the guest, with z along the line, and at the core y normal to {111}. The crystal's nearest neighbours are 2.66 Å apart. A Löwdin charge depends on its basis, and suits only a comparison of the two places.", "clean_core": {"period_ang": 8.67, "in_8.67_ang_of_line": {"rings_of_3_4_5_or_7_atoms": {"5": 4, "7": 8}, "atoms_without_their_four_usual_neighbours": {"Ga bonded to 1 Ga and 3 Sb": 4}}, "shortest_and_longest_bonds_ang": {"Ga–Sb": [2.61, 2.79], "Ga–Ga": [2.49, 2.5]}, "least_and_greatest_bond_angle_deg": [91, 135]}, "at_the_core": {"ang_from_the_core's_middle": 4.6, "side": "the extra half-plane's (compressed)", "clean_site's_Voronoi_volume_percent_over_the_crystal's": -3.3, "clean_site's_neighbours": {"Ga": 4}, "electron's_potential_energy_at_the_clean_site_over_the_far_atoms'_eV": 0.39, "nearest_atoms": "4 Ga at 2.02–2.06 Å", "ang_off_its_site": 0.07, "host_atoms_that_moved_over_0.3_bonds": 0, "Lowdin_charge_e": -0.72, "moment_added_to_the_cell_muB": 0.0, "charge_correction_eV": 0.03, "atoms": ["C 0.00 0.00 0.00", "Ga 1.93 0.59 -0.02", "Ga -0.91 0.57 -1.75", "Ga -0.95 0.75 1.65", "Ga -0.41 -2.01 0.25", "Ga -2.69 -2.47 1.23", "Sb -3.48 -0.02 1.94", "Sb 0.60 -3.49 -1.93", "Sb -1.10 3.27 -2.15", "Sb 3.50 -0.14 -2.10", "Sb 3.53 -0.15 2.06", "Sb -0.06 -0.12 4.11", "Sb -1.06 3.39 2.08", "Sb 2.52 3.27 -0.02", "Sb -3.50 -0.14 -2.26", "Sb 0.91 -3.55 2.10", "Sb -0.06 -0.13 -4.25", "Ga 3.20 -2.78 -2.14"]}, "in_the_perfect_crystal": {"nearest_atoms": "4 Ga at 2.07 Å", "ang_off_its_site": 0.0, "host_atoms_that_moved_over_0.3_bonds": 0, "Lowdin_charge_e": -0.71, "moment_added_to_the_cell_muB": 0.0, "charge_correction_eV": 0.03, "atoms": ["C 0.00 0.00 0.00", "Ga 0.00 -2.07 0.00", "Ga 1.95 0.69 0.00", "Ga -0.98 0.69 1.69", "Ga -0.97 0.69 -1.69", "Sb 1.20 -3.41 2.08", "Sb 1.20 -3.41 -2.08", "Sb 3.61 0.01 -2.08", "Sb 3.62 0.01 2.08", "Sb -2.40 -3.41 0.00", "Sb 2.42 3.40 0.00", "Sb -1.21 3.40 2.10", "Sb -3.61 0.01 2.10", "Sb -1.21 3.40 -2.10", "Sb -3.61 0.01 -2.10", "Sb -0.02 0.01 4.19", "Sb -0.02 0.01 -4.19"]}}, "notes_on_the_results": {"doubts": ["Our DFT code warned of gap_may_close in HSE06 and the dielectric-dependent r²SCAN hybrid."]}, "run_times": ["r²SCAN relaxation of the host alone in the dipole's cell, with a search for lower electronic states, in our DFT code (576 atoms): 64 s on one H100.", "a search of a defect's sites and shapes, with the learned potential PET-MAD, 2 runs (576 atoms): 203 to 251 s each on 16 vCPUs (AMD EPYC).", "r²SCAN relaxation of the defect in the dipole's cell, with a search for lower electronic states, in our DFT code, 18 runs (576 atoms): 61 to 246 s each on one H100.", "relaxations with a learned potential, and not DFT, 7 runs (576 atoms): 2 to 14 s each on one shared H100.", "r²SCAN relaxation of the host after the guest has left, in the dipole's cell, with a search for lower electronic states, in our DFT code, 2 runs (576 atoms): 69 to 107 s each on one H100.", "HSE06 single point of the defect in the dipole's cell, with a search for lower electronic states, in our DFT code, 2 runs (576 atoms): 148 to 156 s each on one H100.", "HSE06 single point of the host alone in the dipole's cell, with a search for lower electronic states, in our DFT code (576 atoms): 132 s on one H100.", "r²SCAN relaxation of carriers that the clean core traps, in the dipole's cell, with a search for lower electronic states, in our DFT code, 2 runs (576 atoms): 65 to 146 s each on one H100.", "HSE06 single point of carriers that the clean core traps, in the dipole's cell, with a search for lower electronic states, in our DFT code (576 atoms): 147 s on one H100.", "dielectric-dependent r²SCAN hybrid single point of the defect in the dipole's cell, with a search for lower electronic states, in our DFT code (576 atoms): 174 s on one H100.", "dielectric-dependent r²SCAN hybrid single point of the host alone in the dipole's cell, with a search for lower electronic states, in our DFT code (576 atoms): 180 s on one H100.", "r²SCAN relaxation of the host alone in the perfect supercell, with a search for lower electronic states, in our DFT code (576 atoms): 57 s on one H100.", "r²SCAN relaxation of the defect in the perfect supercell, with a search for lower electronic states, in our DFT code, 3 runs (576 atoms): 58 to 69 s each on one H100.", "HSE06 single point of the defect in the perfect supercell, with a search for lower electronic states, in our DFT code (576 atoms): 144 s on one H100.", "HSE06 single point of the host alone in the perfect supercell, with a search for lower electronic states, in our DFT code (576 atoms): 136 s on one H100.", "dielectric-dependent r²SCAN hybrid single point of the defect in the perfect supercell, with a search for lower electronic states, in our DFT code (576 atoms): 172 s on one H100.", "dielectric-dependent r²SCAN hybrid single point of the host alone in the perfect supercell, with a search for lower electronic states, in our DFT code (576 atoms): 161 s on one H100."]}